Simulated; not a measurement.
{"series": "Loss of an alkene from OtBu in Zr(OtBu)Z3, in the gas", "what_changes": "the ligand Z, which stays", "about": "These values are gathered from the members' own records, and the series may have further members that aren't given here. A pair of members is compared in the methods that have both. The methods disagree on it if two put it in opposite orders, each by more than any stated margin, and it's otherwise too close to tell if one is within that margin. Signs are counted likewise. A percentage is null where the mean size is within the margin. Agreement between methods doesn't show that they're right.", "quantities": [{"quantity": "the reaction's enthalpy at 298 K, in kJ/mol", "methods_and_checks": ["Single points, in Gaussian bases, on PBE0-D3(BJ) structures, with shared vibrational and spin–orbit terms. CCSD(T) is in a triple-zeta basis, with MP2's correction to quadruple zeta. A member may never have been made. The check that follows covers only the members that are marked as within it. On 16 measured enthalpies of reductive elimination (of H2, CH4, SiH4 or a halogen, mostly from groups 13 and 14), ωB97M-V is off by a mean of 11 kJ/mol (3.7%), and passes the marks that were set beforehand."], "members": [{"member": "ZrCl3(OtBu) (Z = Cl)", "ωB97M-V": 83.3, "PBE0-D3(BJ)": 90.8, "r²SCAN-D4": 87.4, "ωB97M(2)": 91.0, "CCSD(T)": 87.9}, {"member": "Zr(NMe2)3(OtBu) (Z = NMe2, dimethylamido)", "ωB97M-V": 73.4, "PBE0-D3(BJ)": 79.8, "r²SCAN-D4": 75.7, "ωB97M(2)": 77.7, "CCSD(T)": 75.6}, {"member": "Zr(OMe)3(OtBu) (Z = OMe, methoxo)", "ωB97M-V": 70.2, "PBE0-D3(BJ)": 77.2, "r²SCAN-D4": 73.9, "ωB97M(2)": 75.2, "CCSD(T)": 72.9}, {"member": "Zr(OtBu)4 (Z = OtBu, tert-butoxo)", "ωB97M-V": 73.6, "PBE0-D3(BJ)": 79.9, "r²SCAN-D4": 76.2, "ωB97M(2)": 78.4}], "agreement": {"margin": 4.0, "all methods": {"on_each_member's_sign": {"agree": 4, "disagree": 0}, "on_each_pair's_order": {"agree": 3, "disagree": 0, "too_close_to_tell": 3}}, "PBE0-D3(BJ) against ωB97M-V": {"on_each_member's_sign": {"agree": 4, "disagree": 0}, "on_each_pair's_order": {"agree": 3, "disagree": 0, "too_close_to_tell": 3}, "mean_difference": 6.8, "mean_absolute_difference_as_percent_of_the_mean_size": 9.1, "mean_absolute_difference_in_changes_between_members_as_percent_of_their_mean_size": 10.6}, "r²SCAN-D4 against ωB97M-V": {"on_each_member's_sign": {"agree": 4, "disagree": 0}, "on_each_pair's_order": {"agree": 3, "disagree": 0, "too_close_to_tell": 3}, "mean_difference": 3.18, "mean_absolute_difference_as_percent_of_the_mean_size": 4.2, "mean_absolute_difference_in_changes_between_members_as_percent_of_their_mean_size": 16.5}, "ωB97M(2) against ωB97M-V": {"on_each_member's_sign": {"agree": 4, "disagree": 0}, "on_each_pair's_order": {"agree": 3, "disagree": 0, "too_close_to_tell": 3}, "mean_difference": 5.45, "mean_absolute_difference_as_percent_of_the_mean_size": 7.3, "mean_absolute_difference_in_changes_between_members_as_percent_of_their_mean_size": 26.3}, "CCSD(T) against ωB97M-V": {"on_each_member's_sign": {"agree": 3, "disagree": 0}, "on_each_pair's_order": {"agree": 2, "disagree": 0, "too_close_to_tell": 1}, "mean_difference": 3.17, "mean_absolute_difference_as_percent_of_the_mean_size": 4.2, "mean_absolute_difference_in_changes_between_members_as_percent_of_their_mean_size": 18.3}}}, {"quantity": "the saddle point's enthalpy over the separate reactants at 298 K, in kJ/mol", "methods_and_checks": ["Single points, in Gaussian bases, on PBE0-D3(BJ) structures, with shared vibrational and spin–orbit terms. CCSD(T) is in a triple-zeta basis, with MP2's correction to quadruple zeta. A member may never have been made. The check that follows covers only the members that are marked as within it. A check on 9 measured activation energies (of β-hydride elimination from alkyls of B, Al and Ga, and of the decay of SiH4, Si2H6 and GeH4) missed its marks, as only 5 gave a saddle in PBE0. With ωB97M-V added for such saddles, 9 of the same cases give one, and ωB97M-V is off by a mean of 10 kJ/mol (6.3%), and most on Si2H6, whose saddle lies under its products. Its changes between like molecules are 83% off, and too few are clear for a verdict."], "members": [{"member": "ZrCl3(OtBu) (Z = Cl)", "ωB97M-V": 192.3, "PBE0-D3(BJ)": 192.5, "r²SCAN-D4": 178.5, "ωB97M(2)": 192.8, "CCSD(T)": 204.3}, {"member": "Zr(NMe2)3(OtBu) (Z = NMe2, dimethylamido)", "ωB97M-V": 257.5, "PBE0-D3(BJ)": 249.2, "r²SCAN-D4": 233.1, "ωB97M(2)": 257.6, "CCSD(T)": 264.9}, {"member": "Zr(OMe)3(OtBu) (Z = OMe, methoxo)", "ωB97M-V": 254.3, "PBE0-D3(BJ)": 246.4, "r²SCAN-D4": 228.5, "ωB97M(2)": 254.4, "CCSD(T)": 261.9}, {"member": "Zr(OtBu)4 (Z = OtBu, tert-butoxo)", "ωB97M-V": 251.7, "PBE0-D3(BJ)": 245.9, "r²SCAN-D4": 226.4, "ωB97M(2)": 252.7}], "agreement": {"margin": 4.0, "all methods": {"on_each_member's_sign": {"agree": 4, "disagree": 0}, "on_each_pair's_order": {"agree": 3, "disagree": 0, "too_close_to_tell": 3}}, "PBE0-D3(BJ) against ωB97M-V": {"on_each_member's_sign": {"agree": 4, "disagree": 0}, "on_each_pair's_order": {"agree": 3, "disagree": 0, "too_close_to_tell": 3}, "mean_difference": -5.45, "mean_absolute_difference_as_percent_of_the_mean_size": 2.3, "mean_absolute_difference_in_changes_between_members_as_percent_of_their_mean_size": 13.9}, "r²SCAN-D4 against ωB97M-V": {"on_each_member's_sign": {"agree": 4, "disagree": 0}, "on_each_pair's_order": {"agree": 4, "disagree": 0, "too_close_to_tell": 2}, "mean_difference": -22.3, "mean_absolute_difference_as_percent_of_the_mean_size": 9.3, "mean_absolute_difference_in_changes_between_members_as_percent_of_their_mean_size": 18.6}, "ωB97M(2) against ωB97M-V": {"on_each_member's_sign": {"agree": 4, "disagree": 0}, "on_each_pair's_order": {"agree": 4, "disagree": 0, "too_close_to_tell": 2}, "mean_difference": 0.425, "mean_absolute_difference_as_percent_of_the_mean_size": 0.2, "mean_absolute_difference_in_changes_between_members_as_percent_of_their_mean_size": 1.6}, "CCSD(T) against ωB97M-V": {"on_each_member's_sign": {"agree": 3, "disagree": 0}, "on_each_pair's_order": {"agree": 2, "disagree": 0, "too_close_to_tell": 1}, "mean_difference": 9.0, "mean_absolute_difference_as_percent_of_the_mean_size": 3.8, "mean_absolute_difference_in_changes_between_members_as_percent_of_their_mean_size": 7.1}}}]}